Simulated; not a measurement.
{"formula": "C11H9F2NO3", "space_group": "P2_1", "property": "band gap", "method": {"name": "HSE06, without phonons or spin–orbit coupling, but for the values that name the coupling", "program": "dft", "known_error": "In our tests on crystals of molecules or rare-gas atoms, HSE06's gap was 2 to 4.6 eV narrower than our G₀W₀'s and 3.8 narrower than one measured band gap, though 0.3 above one edge of absorption."}, "notes": ["Coordinates of k are in the reciprocal axes of the conventional cell."], "structure": {"cell": {"a": 6.857, "b": 10.388, "c": 7.023, "beta": 100.4}, "sites": [["C", "2a", 0.0492, 0, 0.1679], ["C", "2a", 0.09, 0.0752, 0.0164], ["C", "2a", 0.1354, 0.8794, 0.2067], ["C", "2a", 0.2178, 0.0279, 0.9022], ["C", "2a", 0.263, 0.8363, 0.0892], ["C", "2a", 0.2855, 0.3267, 0.3248], ["C", "2a", 0.2817, 0.4308, 0.4766], ["C", "2a", 0.3068, 0.9078, 0.9348], ["C", "2a", 0.3506, 0.3821, 0.1429], ["C", "2a", 0.3799, 0.7654, 0.6848], ["C", "2a", 0.4411, 0.2237, 0.396], ["H", "2a", 0.0207, 0.1679, 0.9832], ["H", "2a", 0.0546, 0.5354, 0.7456], ["H", "2a", 0.1051, 0.8201, 0.3249], ["H", "2a", 0.1349, 0.288, 0.2897], ["H", "2a", 0.1875, 0.6035, 0.503], ["H", "2a", 0.2846, 0.3313, 0.0105], ["H", "2a", 0.3197, 0.4844, 0.1228], ["H", "2a", 0.3975, 0.1282, 0.3376], ["H", "2a", 0.4754, 0.2167, 0.5532], ["O", "2a", 0.1761, 0.5319, 0.4037], ["O", "2a", 0.2087, 0.7229, 0.6429], ["O", "2a", 0.3633, 0.4221, 0.6448], ["N", "2a", 0.4347, 0.8589, 0.8165], ["F", "2a", 0.2569, 0.0978, 0.7534], ["F", "2a", 0.3489, 0.7202, 0.12]], "relaxed_in": "r²SCAN+rVV10", "starting_structure": "a measured one from the Crystallography Open Database"}, "values": {"band_gap_eV": 5.65, "gap_type": "indirect, but nearly direct", "valence_top_at": "zone-boundary point k = (0.5, 0, 0)", "conduction_bottom_at": "zone-boundary point k = (0, 0, 0.5)", "least_direct_gap_eV": 5.67, "least_direct_gap_at": "zone-boundary point k = (0, 0, 0.5)", "band_gap_with_spin_orbit_eV": 5.65}, "ground_state": {"method": "r²SCAN+rVV10", "program": "dft", "energy_above_hull_meV_per_atom": 256, "band_gap_eV": 4.74, "magnetic_order": "none"}, "notes_on_the_results": {"notes": ["Spin–orbit coupling doesn't change the gap in r²SCAN on this structure, and so is taken not to change HSE06's.", "The remaining notes are on the crystal's structure and ground state.", "Its volume ends 5% smaller than in the measured structure from which it began. The calculation leaves out thermal and zero-point expansion."]}, "run_times": {"this_property": ["HSE06 single point with band energies (52 atoms, 12 k-points, bands at 7 k-points): 39 s on 16 vCPUs (AMD EPYC).", "r²SCAN single point, 2 runs (52 atoms): 12 s (24 k-points) and 26 s (90 k-points) on 16 vCPUs (AMD EPYC).", "r²SCAN single point with band energies, 3 runs (52 atoms, 24 k-points): from 14 s (bands at 11 k-points) to 33 s (bands at 70 k-points) on 16 vCPUs (AMD EPYC), summing to 72 s.", "r²SCAN+SOC single point with band energies (52 atoms, 24 k-points, with a search for the band edges over many further k-points): 2.0 min on 16 vCPUs (AMD EPYC).", "Together these used 72 vCPU-minutes.", "Of these, the runs added for a study of the band edges with spin–orbit coupling (methods run: r²SCAN, r²SCAN+SOC) used 61 vCPU-minutes.", "A calculation may also rest on runs that weren't added for it."]}}